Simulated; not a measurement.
{"series": "on hydroxylated α-Al₂O₃(0001), with 15.3 bridging OH per nm²: SiH₂(NHtBu)₂ loses one NHtBu after another, the first as it arrives from the gas", "what_changes": "the number of ligands already lost", "about": "These values are gathered from the members' own records, and the series may have further members that aren't given here. A pair of members is compared in the methods that have both. The methods disagree on it if two put it in opposite orders, each by more than any stated margin, and it's otherwise too close to tell if one is within that margin. Signs are counted likewise. A percentage is null where the mean size is within the margin. Agreement between methods doesn't show that they're right.", "quantities": [{"quantity": "the barrier from the lowest earlier minimum on the surface to the saddle, in eV", "methods_and_checks": ["Plane-wave PAW DFT on slabs in the DFT code, with no zero-point terms. A learned potential proposed the structures, r²SCAN+rVV10 converged them, and any other method is a single point on those. This sort of step missed our check against measurements. Against 4 measured apparent activation energies, of silanes with silica's OH and of water with Al–CH₃, with zero-point terms added, r²SCAN+rVV10 was off by 0.27 eV on average (31% of their mean size), and too low in 2. On the same structures the error was 0.26 eV (30%) in HSE06-D3(BJ), 0.28 eV (33%) in rev-vdW-DF2, 0.48 eV (56%) in RPBE. Of 5 differences over 0.3 eV between those cases, r²SCAN+rVV10 had the right sign in 3, and was off by 0.45 eV (55%) on average. One reference was measured in supercritical CO₂, and one is our slope through two measured rates. No barrier of a metal precursor, or on a nitride, was checked. As a rough test of energies, one molecule's ligand exchanges in r²SCAN+rVV10 released this share of a whole cycle's measured heat, which includes the film's condensation: 72% for Al₂O₃. RPBE has no dispersion term, so can put a state that dispersion binds, as it does a large adsorbed molecule, far too high. The methods' agreement is therefore also counted without it."], "members": [{"member": "0", "note": "Its own record lists a doubt.", "r²SCAN+rVV10": 1.01, "HSE06-D3(BJ)": 0.99, "rev-vdW-DF2": 0.91, "RPBE": 1.25, "ωB97M-V": 1.17}, {"member": "1", "note": "Its own record lists a doubt.", "r²SCAN+rVV10": 0.87, "HSE06-D3(BJ)": 0.85, "rev-vdW-DF2": 0.79, "RPBE": 1.03, "ωB97M-V": 0.99}], "agreement": {"margin": 0.03, "all methods but RPBE": {"on_each_member's_sign": {"agree": 2, "disagree": 0}, "on_each_pair's_order": {"agree": 1, "disagree": 0}}, "all methods": {"on_each_member's_sign": {"agree": 2, "disagree": 0}, "on_each_pair's_order": {"agree": 1, "disagree": 0}}, "HSE06-D3(BJ) against r²SCAN+rVV10": {"on_each_member's_sign": {"agree": 2, "disagree": 0}, "on_each_pair's_order": {"agree": 1, "disagree": 0}, "mean_difference": -0.02, "mean_absolute_difference_as_percent_of_the_mean_size": 2.1, "mean_absolute_difference_in_changes_between_members_as_percent_of_their_mean_size": 0.0}, "rev-vdW-DF2 against r²SCAN+rVV10": {"on_each_member's_sign": {"agree": 2, "disagree": 0}, "on_each_pair's_order": {"agree": 1, "disagree": 0}, "mean_difference": -0.09, "mean_absolute_difference_as_percent_of_the_mean_size": 9.6, "mean_absolute_difference_in_changes_between_members_as_percent_of_their_mean_size": 14.3}, "ωB97M-V against r²SCAN+rVV10": {"on_each_member's_sign": {"agree": 2, "disagree": 0}, "on_each_pair's_order": {"agree": 1, "disagree": 0}, "mean_difference": 0.14, "mean_absolute_difference_as_percent_of_the_mean_size": 14.9, "mean_absolute_difference_in_changes_between_members_as_percent_of_their_mean_size": 28.6}, "RPBE against r²SCAN+rVV10": {"on_each_member's_sign": {"agree": 2, "disagree": 0}, "on_each_pair's_order": {"agree": 1, "disagree": 0}, "mean_difference": 0.2, "mean_absolute_difference_as_percent_of_the_mean_size": 21.3, "mean_absolute_difference_in_changes_between_members_as_percent_of_their_mean_size": 57.1}}}, {"quantity": "the largest rise on the whole way from the reactants to the products, any desorption included, in eV", "methods_and_checks": ["Plane-wave PAW DFT on slabs in the DFT code, with no zero-point terms. A learned potential proposed the structures, r²SCAN+rVV10 converged them, and any other method is a single point on those. This sort of step missed our check against measurements. Against 4 measured apparent activation energies, of silanes with silica's OH and of water with Al–CH₃, with zero-point terms added, r²SCAN+rVV10 was off by 0.27 eV on average (31% of their mean size), and too low in 2. On the same structures the error was 0.26 eV (30%) in HSE06-D3(BJ), 0.28 eV (33%) in rev-vdW-DF2, 0.48 eV (56%) in RPBE. Of 5 differences over 0.3 eV between those cases, r²SCAN+rVV10 had the right sign in 3, and was off by 0.45 eV (55%) on average. One reference was measured in supercritical CO₂, and one is our slope through two measured rates. No barrier of a metal precursor, or on a nitride, was checked. As a rough test of energies, one molecule's ligand exchanges in r²SCAN+rVV10 released this share of a whole cycle's measured heat, which includes the film's condensation: 72% for Al₂O₃. RPBE has no dispersion term, so can put a state that dispersion binds, as it does a large adsorbed molecule, far too high. The methods' agreement is therefore also counted without it."], "members": [{"member": "0", "note": "Its own record lists a doubt.", "r²SCAN+rVV10": 1.01, "HSE06-D3(BJ)": 0.99, "rev-vdW-DF2": 0.91, "RPBE": 1.69, "ωB97M-V": 1.17}, {"member": "1", "note": "Its own record lists a doubt.", "r²SCAN+rVV10": 0.87, "HSE06-D3(BJ)": 0.85, "rev-vdW-DF2": 0.79, "RPBE": 1.03, "ωB97M-V": 0.99}], "agreement": {"margin": 0.03, "all methods but RPBE": {"on_each_member's_sign": {"agree": 2, "disagree": 0}, "on_each_pair's_order": {"agree": 1, "disagree": 0}}, "all methods": {"on_each_member's_sign": {"agree": 2, "disagree": 0}, "on_each_pair's_order": {"agree": 1, "disagree": 0}}, "HSE06-D3(BJ) against r²SCAN+rVV10": {"on_each_member's_sign": {"agree": 2, "disagree": 0}, "on_each_pair's_order": {"agree": 1, "disagree": 0}, "mean_difference": -0.02, "mean_absolute_difference_as_percent_of_the_mean_size": 2.1, "mean_absolute_difference_in_changes_between_members_as_percent_of_their_mean_size": 0.0}, "rev-vdW-DF2 against r²SCAN+rVV10": {"on_each_member's_sign": {"agree": 2, "disagree": 0}, "on_each_pair's_order": {"agree": 1, "disagree": 0}, "mean_difference": -0.09, "mean_absolute_difference_as_percent_of_the_mean_size": 9.6, "mean_absolute_difference_in_changes_between_members_as_percent_of_their_mean_size": 14.3}, "ωB97M-V against r²SCAN+rVV10": {"on_each_member's_sign": {"agree": 2, "disagree": 0}, "on_each_pair's_order": {"agree": 1, "disagree": 0}, "mean_difference": 0.14, "mean_absolute_difference_as_percent_of_the_mean_size": 14.9, "mean_absolute_difference_in_changes_between_members_as_percent_of_their_mean_size": 28.6}, "RPBE against r²SCAN+rVV10": {"on_each_member's_sign": {"agree": 2, "disagree": 0}, "on_each_pair's_order": {"agree": 1, "disagree": 0}, "mean_difference": 0.42, "mean_absolute_difference_as_percent_of_the_mean_size": 44.7, "mean_absolute_difference_in_changes_between_members_as_percent_of_their_mean_size": 371.4}}}, {"quantity": "the reaction energy, in eV", "methods_and_checks": ["Plane-wave PAW DFT on slabs in the DFT code, with no zero-point terms. A learned potential proposed the structures, r²SCAN+rVV10 converged them, and any other method is a single point on those. This sort of step missed our check against measurements. Against 4 measured apparent activation energies, of silanes with silica's OH and of water with Al–CH₃, with zero-point terms added, r²SCAN+rVV10 was off by 0.27 eV on average (31% of their mean size), and too low in 2. On the same structures the error was 0.26 eV (30%) in HSE06-D3(BJ), 0.28 eV (33%) in rev-vdW-DF2, 0.48 eV (56%) in RPBE. Of 5 differences over 0.3 eV between those cases, r²SCAN+rVV10 had the right sign in 3, and was off by 0.45 eV (55%) on average. One reference was measured in supercritical CO₂, and one is our slope through two measured rates. No barrier of a metal precursor, or on a nitride, was checked. As a rough test of energies, one molecule's ligand exchanges in r²SCAN+rVV10 released this share of a whole cycle's measured heat, which includes the film's condensation: 72% for Al₂O₃. RPBE has no dispersion term, so can put a state that dispersion binds, as it does a large adsorbed molecule, far too high. The methods' agreement is therefore also counted without it."], "members": [{"member": "0", "note": "Its own record lists a doubt.", "r²SCAN+rVV10": -1.05, "HSE06-D3(BJ)": -1.17, "rev-vdW-DF2": -0.98, "RPBE": -0.31, "ωB97M-V": -1.08}, {"member": "1", "note": "Its own record lists a doubt.", "r²SCAN+rVV10": 0.46, "HSE06-D3(BJ)": 0.48, "rev-vdW-DF2": 0.41, "RPBE": -0.34, "ωB97M-V": 0.46}], "agreement": {"margin": 0.03, "all methods but RPBE": {"on_each_member's_sign": {"agree": 2, "disagree": 0}, "on_each_pair's_order": {"agree": 1, "disagree": 0}}, "all methods": {"on_each_member's_sign": {"agree": 1, "disagree": 1}, "on_each_pair's_order": {"agree": 0, "disagree": 0, "too_close_to_tell": 1}}, "HSE06-D3(BJ) against r²SCAN+rVV10": {"on_each_member's_sign": {"agree": 2, "disagree": 0}, "on_each_pair's_order": {"agree": 1, "disagree": 0}, "mean_difference": -0.05, "mean_absolute_difference_as_percent_of_the_mean_size": 9.3, "mean_absolute_difference_in_changes_between_members_as_percent_of_their_mean_size": 9.3}, "rev-vdW-DF2 against r²SCAN+rVV10": {"on_each_member's_sign": {"agree": 2, "disagree": 0}, "on_each_pair's_order": {"agree": 1, "disagree": 0}, "mean_difference": 0.01, "mean_absolute_difference_as_percent_of_the_mean_size": 7.9, "mean_absolute_difference_in_changes_between_members_as_percent_of_their_mean_size": 7.9}, "ωB97M-V against r²SCAN+rVV10": {"on_each_member's_sign": {"agree": 2, "disagree": 0}, "on_each_pair's_order": {"agree": 1, "disagree": 0}, "mean_difference": -0.015, "mean_absolute_difference_as_percent_of_the_mean_size": 2.0, "mean_absolute_difference_in_changes_between_members_as_percent_of_their_mean_size": 2.0}, "RPBE against r²SCAN+rVV10": {"on_each_member's_sign": {"agree": 1, "disagree": 1}, "on_each_pair's_order": {"agree": 0, "disagree": 0, "too_close_to_tell": 1}, "mean_difference": -0.03, "mean_absolute_difference_as_percent_of_the_mean_size": 102.0, "mean_absolute_difference_in_changes_between_members_as_percent_of_their_mean_size": 102.0}}}]}